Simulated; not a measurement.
{"formula": "Bi3Ru3O11", "space_group": "Pn-3", "property": "surface energy and work function", "of": {"face": "(1 0 0)", "terminations": ["2 O, with half a plane of Bi at 0.34 Å, half a plane of O at 0.69 Å and O at 1.18 Å beneath it as cut", "half a plane of O, with half a plane of Bi at 0.33 Å and O at 1.17 Å beneath it as cut"]}, "method": {"name": "r²SCAN on a slab", "program": "dft"}, "notes": ["The cut isn't flat, but goes round some atoms.", "The slab's two sides differ, so its energy and stress are their means, and any pair of numbers is in the order of the terminations.", "The slab is bare and stoichiometric. A learned potential (PET-OMat) chose its cut and starting positions, from which r²SCAN relaxed it, with its middle held.", "The values leave out spin–orbit coupling.", "The remaining notes are on the crystal's structure and ground state.", "Without a U, r²SCAN can turn an insulating oxide or halide with moments into a metal.", "The magnetic orders were compared without spin–orbit coupling, which is strong on Ru, and can change which is lowest.", "r²SCAN can give a metal moments that are too large, or that the real one lacks, and can choose the wrong order."], "caution": "Some of these results are doubtful; see the notes after them.", "structure": {"origin_choice": 2, "cell": {"a": 9.312}, "sites": [["Bi", "4b", 0, 0, 0], ["Bi", "8e", 0.3837, 0.3837, 0.3837], ["Ru", "12g", 0.113, 0.75, 0.25], ["O", "8e", 0.1475, 0.1475, 0.1475], ["O", "12f", 0.59, 0.25, 0.25], ["O", "24h", 0.0364, 0.1002, 0.7561]], "relaxed_in": "r²SCAN", "starting_structure": "a measured one from the Crystallography Open Database", "slab": {"atoms": 136, "thickness_A": 18.6, "surface_cell": {"a": 9.31, "b": 9.31, "gamma": 89.9}}}, "values": {"mean_surface_energy_J_per_m2": null, "work_function_eV": null}, "ground_state": {"method": "r²SCAN", "program": "dft", "energy_above_hull_meV_per_atom": 0, "magnetic_order": "ferrimagnetic", "kind_of_order_is_decided_in_this_method": false}, "notes_on_the_results": {"notes": ["The slab, or the cell that it's set against, may not have kept the crystal's state of spins and orbitals. More than 3.5 Å below the face, neighbouring atoms move 0.6 Å against each other as the slab relaxes, so it may no longer be a piece of this crystal. So its figures are unreliable, and none is given as a value.", "The cut breaks 12.7 Bi–O (2.38 to 2.63 Å) and 4.6 Ru–O (1.98 to 2.01 Å) bonds per nm², besides 5.8 Bi–O (2.80 to 2.83 Å) contacts, for the two new faces together.", "The remaining notes are on the crystal's structure and ground state.", "The magnetic order is undecided, since the lowest states are too close to rank with confidence.", "In its magnetic order, a distortion shifts atoms by up to 0.03 Å, which is averaged out in the structure that is given."], "on_the_method": {"known_error": "None applies, since it gives no value."}}, "run_times": {"this_property": ["The learned potential PET-OMat, first guess at the structure, which DFT may not use (68 atoms): 16 s on 4 vCPUs (AMD EPYC).", "The learned potential PET-OMat, screening and relaxations of candidate slabs, 6 runs: from 7 s (at most 96 atoms) to 7.7 min (at most 149 atoms, 3 faces) on 16 vCPUs (AMD EPYC), summing to 19 min.", "r²SCAN relaxation in a fixed cell (136 atoms, 16 k-points, spin-polarised, cell with vacuum, 19 steps): 28 min on 32 vCPUs (AMD EPYC).", "r²SCAN relaxation in a fixed cell, 4 runs (136 atoms, spin-polarised, cell with vacuum): from 20 min (9 k-points, 14 steps) to 70 min (12 k-points, 33 steps) on 16 vCPUs (AMD EPYC), summing to 3.0 h.", "r²SCAN single point, 4 runs (136 atoms, spin-polarised, cell with vacuum): from 12 min (36 k-points) to 16 min (30 k-points) on 32 vCPUs (AMD EPYC), summing to 55 min.", "r²SCAN single point, 4 runs (spin-polarised): from 7.2 min (68 atoms, 252 k-points) to 15 min (136 atoms, 25 k-points, cell with vacuum) on 16 vCPUs (AMD EPYC), summing to 40 min.", "Together these used 108 vCPU-hours.", "These runs were for 5 cuts of its faces together."]}}